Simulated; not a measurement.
{"formula": "K2HgO2", "space_group": "I4/mmm", "property": "lattice thermal conductivity", "of": {"temperature_K": 600}, "method": {"name": "the phonons' Boltzmann equation with three-phonon, four-phonon and isotope scattering, and wave-like tunnelling between branches, on forces from r²SCAN", "program": "The DFT code, phono3py 4.13 and FourPhonon 1.3, with our own scripts for the force constants", "known_error": "In our tests near 300 K, some in PBEsol, crystals that were too anharmonic for this method or had imaginary modes came out at 0.3 to 4 times the measured value."}, "notes": ["Wavevectors q are in the reciprocal axes of the conventional cell.", "The values leave out spin–orbit coupling.", "The remaining notes are on the crystal's structure and ground state.", "The gap in r²SCAN is typically 20 to 30% too narrow, by our tests."], "caution": "Some of these results are doubtful; see the notes after them.", "structure": {"cell": {"a": 3.899, "c": 13.957}, "sites": [["K", "4e", 0, 0, 0.3301], ["Hg", "2a", 0, 0, 0], ["O", "4e", 0, 0, 0.141]], "relaxed_in": "r²SCAN", "starting_structure": "a measured one from the Crystallography Open Database"}, "values": {"conductivity_W_per_m_K": null}, "ground_state": {"method": "r²SCAN", "program": "dft", "energy_above_hull_meV_per_atom": 0, "magnetic_order": "none"}, "notes_on_the_results": {"notes": ["The conductivity isn't settled, since in displacements as large as thermal motion's at 600 K the cubic forces are 32.5% of the harmonic ones, and we trust force constants of the lattice at rest only up to 30%. The fitted force constants give no imaginary phonon.", "Its phonons' widths are on average 9.7% of their frequencies, where we trust this perturbation theory only up to 8%. Without four-phonon scattering, whose calculated rates are unsure once they are so high, the mean width would be 6.3%. The solution itself came to 1.61 W/(m K), as a mean over directions. That and the figures below may be far off, and count as no values. In our tests, crystals that were too anharmonic mostly came out at 0.4 to 0.9 times their measured conductivities, but CuI at 4 times. The force constants were fitted to the forces in 102 randomly displaced supercells, with Born charges found by perturbation theory with r²SCAN.", "By direction, the solution came to 1.37 W/(m K) in the plane of a and b, and 2.08 along c.", "The heat capacity is 1.89 MJ/(m³ K). In displacements as large as classical thermal motion's, the cubic forces are 32% of the harmonic ones. The strongest bonds set that figure, which says little of a loosely held atom. Over all the modes, most of which carry little heat, the phonons' widths are on average 9.7% of their frequencies, and would be 6.3% without four-phonon scattering. Four-phonon collisions make 23% of the scattering of those that carry the heat.", "Half of the heat is carried by phonons below 36 cm⁻¹, and nine tenths below 129, in a spectrum that reaches 695 and whose widest gap runs from 305 to 602. Half is carried by free paths of over 15 nm, in modes that hold 1.5% of the heat capacity. Half is carried by phonons that are faster than 1.6 km/s, and half by those that live longer than 7.8 ps. These medians follow whichever modes still carry the heat, so more scattering can raise them.", "By frequency, in steps of 25 cm⁻¹ from zero, the shares of the heat are 33, 36, 11, 6, 3, 2, 2, 0 and 1%, with 5% above 225. By branch, counted from the lowest at each wavevector, the first 6 carry 37, 19, 23, 6, 4 and 1%, and the other 9 together 11%.", "These are the 8 modes with the largest shares of the heat on this mesh of 2,890 wavevectors, each with its number of equivalent wavevectors, its frequency, speed and lifetime, and their joint share: branch 3 at q = (1/17, 0, 0), ×4, 15 cm⁻¹, 2.9 km/s, 62 ps, 3.8%; branch 3 at q = (1/17, 0, 1/5), ×8, 25 cm⁻¹, 4.1 km/s, 16 ps, 3.2%; branch 1 at q = (1/17, 0, 0), ×4, 7 cm⁻¹, 1.4 km/s, 180 ps, 2.6%; branch 1 at q = (1/17, 1/17, 1/5), ×8, 13 cm⁻¹, 1.6 km/s, 86 ps, 2.3%; branch 2 at q = (1/17, 1/17, 0), ×4, 11 cm⁻¹, 1.5 km/s, 110 ps, 1.6%; branch 1 at q = (1/17, 1/17, 0), ×4, 10 cm⁻¹, 1.4 km/s, 110 ps, 1.3%; branch 3 at q = (1/17, 1/17, 1/5), ×8, 28 cm⁻¹, 3.4 km/s, 10 ps, 1.2%; branch 2 at q = (1/17, 0, 1/5), ×8, 15 cm⁻¹, 2.1 km/s, 21 ps, 1.1%. The modes nearest Γ also stand for the longer waves that the mesh misses, so their shares, and those of the lowest frequencies, depend on the mesh. The four-phonon rates are sampled at random, so the lifetime and share of a mode that is scattered mostly that way can be far off.", "It would be 51% higher without four-phonon scattering, the same with one isotope of each element, and 1% lower by relaxation times, which treat every collision as resisting the flow. The rise without four-phonon scattering is more than those collisions' share suggests, partly since it rests on modes with little other scattering, which are sampled coarsely. Tunnelling between modes gives 11% of it, or 0.18 W/(m K), which is left out of the shares of the heat above. Our own correction for the longest sound waves, which phono3py's mesh samples poorly, gives 8% of the conductivity. In grains of 100 nm, whose walls scatter every phonon, it is 1.29 W/(m K), or 80% as much. Of the heat in those grains, tunnelling aside, half is carried below 44 cm⁻¹ and nine tenths below 153, and the lowest three branches carry 73%. With the bulk crystal's tunnelling, the conductivity within such a grain is 1.06 W/(m K) along a, 1.06 along b and 1.73 along c. Tunnelling isn't calculated again for the mean values without four-phonon scattering, with one isotope of each element and in grains, but is held at 0.18 W/(m K).", "By the fitted force constants, the lowest optical mode at Γ is 82 cm⁻¹, moving the atoms mostly perpendicular to c, with 61% of its kinetic energy on K and 39% on O; and the lowest mode of the waves that double the cell, at the zone-boundary point q = (0, 0, 1), is 36 cm⁻¹, moving the atoms mostly perpendicular to c, with 81% of its kinetic energy on Hg and 11% on K. Under 40 cm⁻¹ the fit can be off by tens of cm⁻¹, and can hide a weak instability.", "At 600 K its phonons are strongly damped. Heat then also shifts their frequencies, which is left out, and can change the value by a third or more.", "A separate calculation of its harmonic spectrum, by frozen waves, found no imaginary mode at its own wavevectors."]}, "run_times": {"this_property": ["Drawing of randomly displaced supercells: 1 s on 4 vCPUs (Intel Xeon).", "r²SCAN single point, 106 runs: from 8 s (20 atoms, 8 k-points) to 35 s (30 atoms, 12 k-points) on 4 vCPUs (AMD EPYC), summing to 28 min.", "r²SCAN DFPT permittivity and Born charges with their ground state (5 atoms, 147 k-points, further k-points of its own for the field's response): 24 s on 4 vCPUs (AMD EPYC).", "phono3py and FourPhonon, phonon Boltzmann transport with three-phonon scattering and randomly sampled four-phonon processes, after a fit of force constants to given forces (5 atoms, 2,890 three-phonon q-points): 5.9 min on 16 vCPUs (Intel Xeon).", "Together these used 3.5 vCPU-hours."]}}